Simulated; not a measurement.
{"material": "amorphous Al₄₂Hf₃₆Y₂₂ oxide", "nominal_atomic_percent": {"Al": 15.67, "Hf": 13.43, "O": 62.69, "Y": 8.21}, "how_its_cells_were_made": "The learned potential PET-MAD-S 1.6 cooled 6 melts of about 100 atoms (starting temperature 3900 to 4400 K) at 85 to 97 K/ps, with its pressure corrected to DFT's, to 45% of their starting temperature, and then to 300 K in a few ps. VASP, in r²SCAN+rVV10 without spin, then relaxed each glass's atoms and volume at 0 K. Springs kept the hot anions from pairing. So fast a quench leaves more disorder than a real glass has, and the composition may really crystallise or unmix.", "cell": "Number 5 of 6. One cell's values scatter about the glass's.", "atoms_in_the_cell": {"Al": 16, "Hf": 14, "O": 64, "Y": 8}, "structure": {"method": "A learned potential's quench, last relaxed in r²SCAN+rVV10 by our DFT code.", "cubic_cell_side_angstrom": 10.855, "positions_angstrom": {"Al": [[0.68, 1.69, 6.89], [0.48, 5.79, 4.48], [7.61, 10.74, 8.39], [6.19, 1.42, 6.06], [10.13, 0.85, 4.27], [8.71, 8.44, 7.19], [0.81, 7.95, 2.8], [4.69, 10.68, 9.0], [7.1, 9.82, 1.83], [7.53, 9.73, 4.92], [1.66, 10.03, 5.15], [8.86, 0.71, 0.46], [4.14, 1.16, 4.02], [2.19, 3.33, 4.64], [1.02, 8.16, 7.72], [4.49, 9.91, 5.97]], "Hf": [[1.56, 5.13, 7.83], [9.34, 5.73, 8.47], [8.41, 6.57, 4.25], [6.15, 5.62, 7.32], [5.77, 7.26, 2.03], [10.02, 9.01, 10.49], [1.62, 0.24, 10.05], [2.96, 5.26, 2.22], [2.02, 0.2, 2.26], [7.66, 4.7, 1.11], [7.64, 1.95, 3.14], [10.57, 5.83, 0.45], [9.05, 3.54, 5.96], [3.47, 6.67, 5.15]], "O": [[4.02, 0.26, 2.39], [9.84, 2.07, 6.95], [8.77, 4.59, 10.12], [5.53, 2.1, 3.3], [8.37, 8.17, 5.39], [1.63, 5.92, 5.88], [6.91, 0.68, 1.63], [0.94, 4.22, 3.77], [10.51, 4.55, 7.34], [4.69, 6.41, 3.47], [4.51, 8.19, 5.82], [2.89, 4.14, 8.86], [0.35, 5.64, 9.45], [9.7, 5.23, 5.02], [0.51, 0.48, 5.53], [3.4, 4.47, 4.11], [8.08, 0.94, 9.77], [5.97, 10.69, 5.22], [9.6, 4.8, 1.8], [4.27, 0.1, 7.34], [6.38, 3.4, 0.14], [10.49, 0.21, 10.6], [9.57, 2.54, 4.13], [7.26, 2.59, 5.27], [10.24, 7.51, 7.5], [2.53, 1.94, 3.65], [1.82, 9.7, 0.84], [5.55, 3.93, 8.31], [5.3, 6.6, 8.86], [7.56, 6.45, 2.45], [8.7, 9.79, 1.01], [4.04, 3.9, 1.31], [3.29, 10.64, 4.89], [1.62, 1.22, 8.29], [6.85, 8.89, 3.32], [0.16, 0.88, 2.77], [4.5, 1.43, 9.72], [8.05, 10.06, 6.75], [6.74, 1.34, 7.68], [7.22, 3.9, 2.87], [8.52, 0.13, 4.07], [6.19, 9.81, 8.99], [7.96, 4.43, 7.53], [1.26, 9.47, 3.52], [7.02, 5.58, 5.33], [0.81, 9.1, 9.25], [4.5, 5.36, 6.22], [6.31, 6.09, 0.41], [9.12, 7.13, 10.38], [3.33, 9.85, 9.68], [3.76, 6.68, 0.93], [1.69, 8.8, 6.3], [1.96, 1.52, 0.7], [1.33, 4.84, 1.13], [10.38, 7.12, 3.65], [1.83, 3.0, 6.35], [8.73, 9.27, 8.96], [2.0, 6.78, 3.45], [6.02, 8.83, 0.82], [7.73, 7.02, 7.83], [8.94, 2.18, 1.45], [0.42, 7.66, 1.04], [4.62, 2.21, 5.65], [2.21, 7.0, 8.37]], "Y": [[6.85, 7.88, 9.78], [7.39, 2.9, 9.12], [4.65, 4.86, 10.18], [2.6, 8.02, 10.41], [4.87, 1.84, 1.04], [3.74, 2.39, 7.77], [5.56, 4.11, 4.4], [0.09, 3.0, 2.13]]}}, "density": {"method": "The volume that VASP's r²SCAN+rVV10 gave after the learned potential's quench.", "known_error": "It was 4% from the measured density (root mean square) in 45 oxide glasses and dense films.", "g_per_cm3": 6.06}, "thermal_conductivity": {"method": "Calculated by the harmonic theory of Allen and Feldman, in r²SCAN+rVV10 without spin, by our plane-wave PAW DFT code. That relaxed the cell's atoms again at its volume, to 0.003 eV/Å, and found its force constants by perturbation theory, at 500 eV and Γ. They were interpolated to 4×4×4 wavevectors, with the long-ranged forces of the Born charges. A mode's diffusivity sums its couplings to the others by the heat flux, and we gave that sum's delta function a Gaussian's standard deviation of 1.2 meV, which is four spacings of the lower half of the modes. The modes have Bose–Einstein statistics, and the structure is frozen at every temperature. Anharmonicity, the long free paths of sound waves, any electrons' heat and a film's interfaces are left out.", "known_error": "It usually reads low, and it failed its check on films. For about 55 bulk oxide glasses at room temperature, it gave a median 0.8 of the measured value, and 0.65 to 1.1 for eight in ten. About a quarter of those were measured as diffusivities, which we multiplied by our own heat capacities. For 19 oxide and nitride films the median was 0.8 too, but that range was 0.5 to 1.6, and it predicted the changes between one laboratory's films no better than assuming none. In–Zn and In–Ga–Zn oxides read 0.45 to 0.75, and no oxide of Hf or Zr could be checked. Other temperatures are nearly unchecked, and the cold values can be much lower still, as Si₃N₄'s was at 100 K.", "at_300_k_w_per_m_k": 0.866, "along_x_y_and_z_at_300_k_w_per_m_k": [0.881, 0.798, 0.919], "by_temperature_w_per_m_k": {"100 K": 0.406, "150 K": 0.575, "200 K": 0.703, "250 K": 0.797, "300 K": 0.866, "400 K": 0.954, "500 K": 1.0, "600 K": 1.03}}, "dielectric_response": {"method": "Perturbation theory in r²SCAN+rVV10 by our DFT code, on a shifted 2×2×2 mesh, with the ions' part from the harmonic modes at Γ. One soft mode can dominate that part in a cell.", "known_error": "These weren't themselves checked against measurements. In 356 oxide cells both constants were a median 2% above those of a method in VASP, whose static constant erred by about 25% against measured oxides. That one was 1.6 to 1.8 times too high for five of nine films with much La or Zr, and only 0.4 to 0.6 of the four highest measured constants, those of Nb₂O₅, SrTa₂O₆, LaLuO₃ and a bismuth borate.", "electronic_dielectric_constant": 3.53, "static_dielectric_constant": 12.8, "mean_born_charges_e": {"Al": 2.88, "Hf": 4.56, "O": -2.18, "Y": 3.71}}, "run_times": ["r²SCAN+rVV10 relaxation, perturbation theory with a field and Allen–Feldman sums in our DFT code (102 atoms): 601 s on 16 vCPUs (AMD EPYC)."]}